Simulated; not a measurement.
{"formula": "Zn2GaSbO6", "space_group": "R3", "property": "Bader charges", "method": {"name": "r²SCAN, with Bader's analysis of the density", "program": "our DFT code", "known_error": "In our tests on over 100 crystals, our DFT code's and VASP's mean charges of an element differed by 0.01 e in the median, and by about 0.3 e at most, in perchlorates, where our DFT code's match a calculation with all the electrons."}, "notes": ["A Bader charge is not an oxidation state: in a salt it's usually smaller, and in an alloy it also counts how the atoms share the space.", "Our own script averages the atoms' charges, and gives any maximum of the density on a bond between two like atoms of a non-metal or metalloid to those atoms.", "The values leave out spin–orbit coupling.", "The remaining notes are on the crystal's structure and ground state.", "The gap of an oxide of Zn, Cd, In or tetravalent Sn in r²SCAN is often half the real one."], "structure": {"cell": {"a": 5.153, "c": 13.606}, "sites": [["Zn", "3a", 0, 0, 0], ["Zn", "3a", 0, 0, 0.4988], ["Ga", "3a", 0, 0, 0.2207], ["Sb", "3a", 0, 0, 0.7173], ["O", "9b", 0.0441, 0.3502, 0.7903], ["O", "9b", 0.0438, 0.6926, 0.2902]], "relaxed_in": "r²SCAN", "starting_structure": "a calculated one from the Alexandria database"}, "values": {"mean_charges_e": {"Zn": 1.36, "Ga": 2.04, "Sb": 3.06, "O": -1.3}, "mean_basin_volumes_Å3": {"Zn": 9.1, "Ga": 7.1, "Sb": 8.9, "O": 11.7}}, "ground_state": {"method": "r²SCAN", "program": "our DFT code", "energy_above_hull_meV_per_atom": 42, "magnetic_order": "none"}, "run_times": {"this_property": ["Our DFT code, r²SCAN single point with Bader charges (10 atoms, 7×7×7 k-mesh): 22 s on 4 vCPUs (AMD EPYC)."]}}